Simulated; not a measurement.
{"material": "amorphous As₄₃Sb₉Se₄₈", "family": "chalcogenide glasses", "design": {"Ge": 0, "As": 43, "Sb": 9, "Si": 0, "Ga": 0, "chalcogens": {"Se": 100}}, "nominal_atomic_percent": {"As": 43, "Sb": 9, "Se": 48.0}, "method": "One small cell of this glass, which a learned potential quenched from the melt. r²SCAN-D3 in the DFT code relaxed the atoms without spin, in a cell whose volume the potential had set, and HSE06 was run on the result. A gap lies between a cell's highest filled and lowest empty levels at Γ. The gap without tail states leaves about four orbitals per hundred atoms out of each band. The formation energy is from the elements' crystals, with no correction. The quench is many orders of magnitude faster than any real melt's, and the glass has no hydrogen or pores, so a deposited film may be denser or lighter. This composition may crystallise or unmix when it is really melted. In tests r²SCAN-D3 lowered the potential's resting cells by 20 to 75 meV/atom, so the potential's structures are approximate. No glass with Sb and without Ge was compared with measurements. In such selenides this potential has given Sb four Se at 2.72 Å, where measured Ge–Ga–Sb–Se glasses have three at 2.58 Å, so this network may be its artefact.", "check_against_measurements": "None of these values has been checked against measurements.", "atoms_in_the_cell": {"As": 35, "Sb": 7, "Se": 39}, "shows_crystalline_order": false, "formation_energy_ev_per_atom": -0.025, "r2scan_gap_ev": 0.849, "r2scan_gap_without_tail_states_ev": 1.399, "hse06_gap_ev": 1.239, "hse06_gap_without_tail_states_ev": 1.844, "relaxation": {"converged": true, "steps": 22, "energy_change_ev": -3.674, "largest_force_left_ev_per_angstrom": 0.031}, "structure_from_the_learned_potential": {"cubic_cell_side_angstrom": 13.462, "positions_angstrom": {"As": [[7.681, 10.819, 10.36], [5.08, 12.67, 3.469], [7.854, 7.671, 8.33], [3.188, 0.175, 0.768], [5.076, 3.615, 11.54], [8.851, 9.955, 8.326], [3.274, 5.67, 3.23], [9.562, 4.743, 6.766], [7.139, 13.294, 7.565], [3.221, 2.98, 5.225], [13.226, 7.351, 3.997], [2.472, 8.114, 6.287], [1.796, 7.072, 13.106], [9.32, 7.216, 6.419], [5.102, 7.75, 0.838], [6.089, 8.441, 6.736], [12.081, 9.217, 5.275], [8.093, 7.622, 12.835], [8.493, 0.797, 3.516], [2.651, 12.462, 2.871], [10.749, 12.43, 0.644], [6.697, 3.984, 4.863], [4.939, 12.327, 8.375], [10.576, 12.381, 6.305], [11.84, 6.982, 12.913], [4.922, 0.178, 10.627], [9.213, 2.811, 9.884], [10.755, 1.527, 11.402], [5.793, 10.173, 0.865], [0.68, 0.746, 5.964], [10.516, 4.79, 9.076], [8.232, 11.402, 6.331], [2.318, 12.92, 10.777], [8.365, 4.186, 11.805], [10.791, 13.445, 4.081]], "Sb": [[12.079, 2.649, 6.067], [11.616, 2.338, 1.481], [12.27, 8.015, 7.699], [1.211, 11.462, 7.315], [2.164, 3.471, 0.678], [12.816, 0.894, 9.731], [9.892, 7.747, 2.704]], "Se": [[1.858, 1.219, 3.825], [9.283, 0.993, 1.094], [13.401, 11.931, 10.493], [11.358, 5.861, 3.837], [6.558, 5.325, 10.69], [5.486, 10.294, 9.492], [3.859, 8.004, 12.234], [5.386, 1.964, 5.12], [4.895, 2.257, 9.512], [10.322, 1.105, 7.286], [7.398, 7.387, 4.95], [0.556, 10.548, 4.934], [2.304, 1.976, 7.209], [0.924, 6.274, 5.876], [5.926, 10.418, 3.26], [4.335, 6.822, 7.182], [10.089, 7.869, 11.49], [10.552, 11.422, 2.845], [4.44, 4.472, 1.491], [1.361, 8.868, 8.371], [11.93, 8.583, 1.242], [7.312, 4.108, 7.215], [0.149, 8.028, 11.61], [1.389, 1.632, 11.206], [1.829, 4.929, 12.019], [8.139, 13.097, 9.727], [8.176, 9.769, 0.536], [5.56, 0.155, 1.28], [2.809, 11.735, 12.833], [3.652, 11.484, 6.364], [11.645, 3.405, 12.561], [8.813, 3.136, 3.918], [1.067, 4.981, 2.476], [3.315, 7.986, 2.459], [6.885, 2.484, 12.675], [12.829, 0.144, 0.856], [11.194, 10.154, 8.823], [12.635, 3.832, 8.39], [8.815, 6.036, 1.062]]}}, "structure_relaxed_by_dft": {"cubic_cell_side_angstrom": 13.462, "positions_angstrom": {"As": [[7.866, 10.397, 10.221], [5.068, 12.778, 3.28], [7.604, 7.715, 7.98], [2.929, 0.036, 0.702], [5.229, 3.734, 11.785], [8.881, 9.833, 8.067], [3.363, 5.284, 3.636], [9.559, 4.658, 6.486], [7.426, 13.385, 8.167], [3.191, 2.681, 5.054], [13.077, 7.567, 4.28], [2.413, 8.12, 6.147], [1.772, 6.985, 13.388], [9.184, 7.114, 6.17], [5.222, 7.411, 1.107], [5.94, 8.342, 6.265], [11.824, 9.344, 5.611], [8.32, 7.768, 12.726], [8.283, 0.614, 3.296], [2.65, 12.264, 2.879], [10.689, 12.443, 0.581], [6.526, 3.828, 4.818], [5.156, 12.568, 8.637], [10.42, 12.351, 6.225], [11.941, 7.274, 13.008], [4.987, 0.214, 10.854], [9.24, 2.895, 9.671], [10.771, 1.698, 11.231], [5.779, 9.9, 0.953], [0.586, 0.697, 5.974], [10.656, 4.733, 8.736], [8.018, 11.61, 6.534], [2.575, 12.933, 10.632], [8.493, 4.547, 11.427], [10.568, 0.016, 4.053]], "Sb": [[11.931, 2.531, 5.742], [12.182, 2.693, 1.163], [12.448, 8.505, 8.122], [1.564, 11.594, 7.137], [1.651, 3.263, 0.884], [12.811, 0.708, 9.599], [9.936, 8.05, 2.652]], "Se": [[1.649, 0.955, 3.713], [8.967, 0.615, 0.953], [12.815, 11.834, 10.839], [11.317, 6.012, 3.76], [6.378, 5.436, 10.534], [5.545, 10.378, 9.533], [3.868, 7.81, 12.556], [5.308, 1.936, 5.743], [5.076, 2.342, 9.794], [10.279, 1.117, 7.188], [7.312, 7.066, 4.632], [0.247, 10.709, 5.048], [2.255, 1.945, 7.175], [0.706, 6.348, 6.105], [5.936, 10.515, 3.256], [4.231, 6.856, 7.118], [10.355, 8.276, 11.502], [10.772, 11.487, 2.784], [4.584, 3.854, 2.282], [1.558, 9.055, 8.297], [11.981, 8.952, 1.276], [7.404, 3.934, 7.15], [0.365, 8.229, 11.829], [1.437, 1.543, 10.974], [1.6, 4.873, 12.286], [8.449, 12.692, 10.231], [8.198, 9.808, 0.592], [5.355, 0.022, 0.98], [2.474, 11.68, 12.707], [3.663, 11.159, 5.878], [11.653, 3.657, 12.247], [8.448, 3.002, 3.545], [1.09, 4.838, 2.832], [3.701, 7.657, 2.907], [7.297, 2.994, 12.816], [12.755, 0.281, 0.471], [11.539, 10.832, 9.106], [12.694, 3.682, 8.01], [9.117, 6.252, 0.955]]}}, "run_times": ["a learned potential's quench at 0.5 K/ps in LAMMPS, 4 melts to a run, 4 runs (400 atoms): 5,209 to 5,247 s each on 4 vCPUs (AMD EPYC).", "a learned potential's quench of 6 small cells in LAMMPS (81 atoms): 225 s on 4 vCPUs (Intel Xeon).", "r²SCAN-D3 relaxation, 6 runs (80 to 81 atoms): 125 to 494 s each on 16 vCPUs (AMD EPYC, Intel Xeon).", "r²SCAN-D3 single point, 6 runs (80 to 81 atoms): 10 to 29 s each on 16 vCPUs (AMD EPYC, Intel Xeon).", "HSE06 single point, 6 runs (80 to 81 atoms): 29 to 64 s each on 16 vCPUs (AMD EPYC, Intel Xeon)."]}